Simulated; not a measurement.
{"material": "P6/mmm BaAg₅(0001) on Fm-3m LaH₂(111)", "family": "joints between two conductors", "design": {"substrate": "LaH2", "film": "BaAg5", "fit": 1}, "method": "One abrupt interface between two stoichiometric slabs in vacuum, at 0 K, with the film strained to the substrate. Indices are on the axes of each space group's standard setting. Each crystal was relaxed beforehand in r²SCAN+rVV10 in VASP. The learned potential PET-MAD ranked its faces and endings, and with D3 chose the arrangement, and but for magnetic metals and some other magnets set the film's thinning and inner displacements and each slab's far face, which DFT holds as they are. r²SCAN+rVV10 in our DFT code (PAW, 480 eV, dipole correction) relaxed up to 6 Å on each side of the interface, and the same atoms of each slab alone, for up to three pairs of endings. The values are those of the pair with the highest work of separation less the cost of its two cuts, which is the potential's less what the bare slabs gain in DFT.", "check_against_measurements": {"summary": "The works were compared with published values for 30 pairs. The 6 pairs of solid elements, whose values rest on estimated surface energies, were 0.27 J/m² off (root mean square), but the 24 of a metal on a carbide, nitride or boride, mostly measured as liquid drops and then raised by 28% (the median by which the solid metals' calculated surface energies exceed their liquids' measured surface tensions), were 1.3 J/m² too high on average, and their differences hardly beat predicting none (1.15 against 1.26 J/m²). The work functions of 41 faces, nearly all of elements, were 0.31 eV off, and 0.11 eV too low on average. Works between other compounds, and the distance, are unchecked. About a fifth of the library was added after this comparison: most of its magnets, ordered alloys and semimetals, every crystal of over 24 atoms, and those with Pr, Nd or a noble gas.", "properties": {"work of separation": {"bar": "missed, with an error in a change of 1.18 J/m², against a bar of 0.45 and 1.44 for predicting no change", "least_change_taken_as_resolved": "1.45 J/m²"}, "contact potential": {"bar": "missed, with an error in a change of 0.41 eV, against a bar of 0.30 and 0.82 for predicting no change", "least_change_taken_as_resolved": "0.45 eV"}}}, "warnings": ["Nothing tests how far the two crystals would react in time, or whether this interface could be grown. Other faces, endings or oxygen contents can give very different values."], "caution": "Some of these results are doubtful; see the notes after them.", "substrate": {"formula": "LaH2", "space_group": "Fm-3m", "lattice_lengths_A": [5.651, 5.651, 5.651], "face": "(111)", "cells_in_the_ending": 1, "outer_planes_before_relaxing": "H, La at 0.8 Å, H at 1.6 Å", "on_the_relaxed_bare_face": "each element's outermost atom lies at a depth of 0.0 Å for H and 0.9 Å for La", "bare_work_function_eV": 2.58}, "film": {"formula": "BaAg5", "space_group": "P6/mmm", "lattice_lengths_A": [5.825, 5.825, 4.541], "face": "(0001)", "cells_in_the_ending": 1, "outer_planes_before_relaxing": "Ag₃, BaAg₂ at 2.3 Å", "on_the_relaxed_bare_face": "each element's outermost atom lies at a depth of 0.0 Å for Ag and 2.0 Å for Ba", "note": "The lattice lengths are the unstrained crystal's, and the bare levels the strained film's.", "bare_work_function_eV": 4.07}, "fit": "4 cells of BaAg₅(0001) on 9 of LaH₂(111), with [2-1-10] along [10-1], in 124.4 Å² and 180 atoms; the film is strained by +2.9% and +2.9% in the plane and −2.6% along its normal", "values": {"work_of_separation_J_per_m2": 1.39, "shortest_distance_across_A": 2.05, "contact_potential_eV": 1.49}, "standard_errors": {}, "definitions": {"work_of_separation_J_per_m2": "The energy to part the interface into two relaxed slabs, with the film still strained.", "shortest_distance_across_A": "The shortest distance between an atom of the substrate and one of the film.", "contact_potential_eV": "The film's work function less the substrate's, on the bare faces that join."}, "search": ["the learned potential PET-MAD, with D3's dispersion, relaxed 32 placings of 2 pairs of endings, and has a work of separation of 1.43 J/m² for this one", "LaH₂ ends, before relaxing and in one cell of its face, in H, La at 0.8 Å, H at 1.6 Å", "BaAg₅ ends, before relaxing and in one cell of its face, in Ag₃, BaAg₂ at 2.3 Å"], "other_endings": ["in the same DFT with BaAg₅ ending in BaAg₂, Ag₃ at 2.3 Å, which ranks 0.29 J/m² behind: contact potential +0.46 eV and work of separation 1.08 J/m², with a bare work function of 3.04 eV for BaAg₅ and Ag–H nearest across (its joined cell's furthest atom, of H, moved 1.59 Å; less sure, for a rearranged joined cell)"], "bonding": "shortest distance across 2.05 Å (Ag–H, the film's atom first); contacts within 1.17 times their covalent radii and 0.7 Å of both atoms' shortest: Ag–H 0.8 per nm² at 2.05 Å, Ag–La 8.0 per nm² at 3.02–3.85 Å", "structure": {"cell_A": [[11.987, 0.0, 0.0], [-5.994, 10.381, 0.0], [0.0, 0.0, 38.4]], "symbols": "H La H H La H H La H H La H H La H H La H H La H H La H H La H H La H H La H H La H H La H H La H H La H H La H H La H H La H H La H H La H H La H H La H H La H H La H H La H H La H H La H H La H H La H H La H H La H H La H H La H H La H H La H H La H Ba Ag Ag Ag Ag Ag Ba Ag Ag Ag Ag Ag Ba Ag Ag Ag Ag Ag Ba Ag Ag Ag Ag Ag Ba Ag Ag Ag Ag Ag Ba Ag Ag Ag Ag Ag Ba Ag Ag Ag Ag Ag Ba Ag Ag Ag Ag Ag Ba Ag Ag Ag Ag Ag Ba Ag Ag Ag Ag Ag Ba Ag Ag Ag Ag Ag Ba Ag Ag Ag Ag Ag", "substrate_atoms": 108, "positions_from_the_learned_potential_A": [[-0.0, 2.31, 7.01], [5.99, 10.38, 7.91], [1.99, 1.15, 8.63], [-0.0, 0.0, 10.25], [2.0, 1.15, 11.1], [0.0, 2.31, 11.91], [2.0, 1.15, 13.55], [-0.01, 2.31, 14.34], [11.99, 0.0, 15.15], [-0.09, 2.36, 16.82], [0.02, 0.01, 17.59], [1.99, 1.16, 16.81], [-2.0, 5.77, 7.01], [9.99, 3.46, 7.91], [-0.01, 4.61, 8.63], [-2.0, 3.46, 10.25], [0.0, 4.61, 11.1], [-2.0, 5.77, 11.91], [0.0, 4.61, 13.55], [-1.99, 5.76, 14.36], [9.98, 3.47, 15.25], [-1.95, 5.79, 16.81], [9.97, 3.47, 17.75], [0.02, 4.64, 18.08], [-4.0, 9.23, 7.01], [7.99, 6.92, 7.91], [-2.01, 8.07, 8.63], [-4.0, 6.92, 10.25], [-2.0, 8.07, 11.1], [-4.0, 9.23, 11.91], [-2.0, 8.07, 13.55], [-4.0, 9.2, 14.34], [7.99, 6.9, 15.23], [-4.0, 9.13, 16.8], [8.0, 6.89, 17.71], [-1.98, 8.1, 18.08], [3.99, 2.31, 7.01], [-2.0, 10.38, 7.91], [5.98, 1.15, 8.63], [4.0, 0.0, 10.25], [6.0, 1.15, 11.1], [4.0, 2.31, 11.91], [5.99, 1.15, 13.55], [4.02, 2.32, 14.33], [3.99, 0.0, 15.11], [4.08, 2.37, 16.8], [4.0, 0.01, 17.53], [5.97, 1.13, 18.12], [1.99, 5.77, 7.01], [2.0, 3.46, 7.91], [3.99, 4.61, 8.63], [2.0, 3.46, 10.25], [4.0, 4.61, 11.1], [2.0, 5.77, 11.91], [4.0, 4.61, 13.55], [2.0, 5.77, 14.34], [1.99, 3.46, 15.13], [2.0, 5.76, 16.77], [2.0, 3.46, 17.57], [3.97, 4.62, 18.14], [-0.0, 9.23, 7.01], [-0.0, 6.92, 7.91], [1.99, 8.07, 8.63], [-0.0, 6.92, 10.25], [2.0, 8.07, 11.1], [0.0, 9.23, 11.91], [2.0, 8.07, 13.55], [0.01, 9.22, 14.33], [-0.0, 6.92, 15.19], [-0.0, 9.23, 16.76], [0.02, 6.94, 17.63], [2.0, 8.08, 18.29], [7.99, 2.31, 7.01], [2.0, 10.38, 7.91], [9.98, 1.15, 8.63], [7.99, 0.0, 10.25], [9.99, 1.15, 11.1], [7.99, 2.31, 11.91], [9.99, 1.15, 13.55], [8.0, 2.3, 14.35], [8.0, 0.0, 15.18], [7.99, 2.26, 16.8], [2.0, 10.37, 17.63], [9.99, 1.12, 18.09], [5.99, 5.77, 7.01], [5.99, 3.46, 7.91], [7.98, 4.61, 8.63], [5.99, 3.46, 10.25], [7.99, 4.61, 11.1], [5.99, 5.77, 11.91], [7.99, 4.61, 13.55], [5.99, 5.77, 14.35], [6.01, 3.47, 15.22], [5.95, 5.8, 16.79], [6.03, 3.48, 17.69], [8.0, 4.61, 16.96], [3.99, 9.23, 7.01], [3.99, 6.92, 7.91], [5.98, 8.07, 8.63], [4.0, 6.92, 10.25], [6.0, 8.07, 11.1], [4.0, 9.23, 11.91], [5.99, 8.07, 13.55], [4.0, 9.22, 14.34], [4.0, 6.92, 15.19], [4.02, 9.24, 16.78], [4.0, 6.93, 17.65], [5.98, 8.1, 18.13], [1.8, 8.08, 31.39], [4.8, 6.35, 31.32], [1.8, 4.63, 31.32], [4.8, 8.08, 29.11], [0.31, 5.48, 29.11], [3.3, 5.48, 29.11], [1.8, 8.08, 26.89], [4.8, 6.35, 26.89], [1.8, 4.62, 26.89], [4.75, 8.05, 24.66], [0.31, 5.54, 24.66], [3.29, 5.53, 24.65], [1.8, 8.09, 21.78], [4.69, 6.42, 22.35], [1.79, 4.76, 22.46], [5.17, 8.24, 20.2], [0.19, 5.09, 20.16], [3.35, 5.15, 20.18], [-4.19, 8.08, 31.39], [-1.19, 6.35, 31.32], [7.8, 4.63, 31.32], [-1.2, 8.08, 29.11], [6.3, 5.48, 29.11], [-2.69, 5.48, 29.11], [-4.19, 8.08, 26.89], [-1.19, 6.35, 26.89], [7.8, 4.62, 26.89], [-1.14, 8.06, 24.64], [6.26, 5.5, 24.64], [-2.68, 5.51, 24.64], [-4.19, 8.05, 22.49], [-1.07, 6.42, 22.35], [7.77, 4.62, 22.48], [-1.57, 8.16, 20.15], [6.32, 5.54, 20.24], [-2.7, 5.45, 20.28], [4.8, 2.89, 31.39], [7.8, 1.16, 31.32], [-1.19, 9.82, 31.32], [7.79, 2.89, 29.11], [3.3, 0.29, 29.11], [6.3, 0.29, 29.11], [4.8, 2.89, 26.89], [7.8, 1.16, 26.89], [-1.19, 9.81, 26.89], [7.78, 2.86, 24.64], [3.38, 0.25, 24.73], [6.33, 0.26, 24.63], [4.82, 2.91, 22.43], [7.79, 1.04, 22.35], [-1.14, 9.77, 22.43], [7.87, 2.91, 20.27], [3.13, 0.32, 20.39], [6.06, 0.49, 20.15], [-1.19, 2.89, 31.39], [1.8, 1.16, 31.32], [4.8, 9.82, 31.32], [1.8, 2.89, 29.11], [9.3, 0.29, 29.11], [0.3, 0.29, 29.11], [-1.19, 2.89, 26.89], [1.8, 1.16, 26.89], [4.8, 9.81, 26.89], [1.8, 2.96, 24.71], [9.24, 0.27, 24.66], [0.24, 0.27, 24.7], [-1.22, 2.9, 22.53], [1.89, 1.14, 22.71], [4.66, 9.74, 22.49], [1.77, 2.77, 20.5], [9.59, 0.57, 20.19], [0.37, 0.4, 20.57]], "relaxed_positions_A": [[-0.0, 2.31, 7.01], [5.99, 10.38, 7.91], [1.99, 1.15, 8.63], [-0.0, 0.0, 10.25], [2.0, 1.15, 11.1], [0.0, 2.31, 11.91], [2.0, 1.15, 13.55], [-0.03, 2.32, 14.33], [11.98, 0.0, 15.15], [-0.09, 2.35, 16.81], [-0.01, 0.0, 17.57], [1.98, 1.16, 16.81], [-2.0, 5.77, 7.01], [9.99, 3.46, 7.91], [-0.01, 4.61, 8.63], [-2.0, 3.46, 10.25], [0.0, 4.61, 11.1], [-2.0, 5.77, 11.91], [0.0, 4.61, 13.55], [-1.99, 5.78, 14.35], [9.97, 3.47, 15.25], [-1.97, 5.79, 16.82], [9.98, 3.46, 17.71], [0.02, 4.64, 18.09], [-4.0, 9.23, 7.01], [7.99, 6.92, 7.91], [-2.01, 8.07, 8.63], [-4.0, 6.92, 10.25], [-2.0, 8.07, 11.1], [-4.0, 9.23, 11.91], [-2.0, 8.07, 13.55], [-4.0, 9.2, 14.33], [7.99, 6.9, 15.24], [-4.01, 9.14, 16.8], [7.97, 6.92, 17.7], [-1.98, 8.09, 18.1], [3.99, 2.31, 7.01], [-2.0, 10.38, 7.91], [5.98, 1.15, 8.63], [4.0, 0.0, 10.25], [6.0, 1.15, 11.1], [4.0, 2.31, 11.91], [5.99, 1.15, 13.55], [4.02, 2.33, 14.32], [3.99, 0.0, 15.11], [4.06, 2.35, 16.8], [4.0, -0.01, 17.51], [5.97, 1.11, 18.13], [1.99, 5.77, 7.01], [2.0, 3.46, 7.91], [3.99, 4.61, 8.63], [2.0, 3.46, 10.25], [4.0, 4.61, 11.1], [2.0, 5.77, 11.91], [4.0, 4.61, 13.55], [2.0, 5.77, 14.33], [1.99, 3.46, 15.13], [1.99, 5.76, 16.77], [1.98, 3.47, 17.54], [3.94, 4.62, 18.12], [-0.0, 9.23, 7.01], [-0.0, 6.92, 7.91], [1.99, 8.07, 8.63], [-0.0, 6.92, 10.25], [2.0, 8.07, 11.1], [0.0, 9.23, 11.91], [2.0, 8.07, 13.55], [0.0, 9.23, 14.33], [-0.0, 6.92, 15.17], [-0.01, 9.23, 16.76], [0.01, 6.94, 17.57], [1.99, 8.08, 18.45], [7.99, 2.31, 7.01], [2.0, 10.38, 7.91], [9.98, 1.15, 8.63], [7.99, 0.0, 10.25], [9.99, 1.15, 11.1], [7.99, 2.31, 11.91], [9.99, 1.15, 13.55], [7.99, 2.29, 14.35], [7.99, -0.0, 15.17], [7.98, 2.27, 16.82], [1.99, 10.36, 17.56], [9.98, 1.11, 18.08], [5.99, 5.77, 7.01], [5.99, 3.46, 7.91], [7.98, 4.61, 8.63], [5.99, 3.46, 10.25], [7.99, 4.61, 11.1], [5.99, 5.77, 11.91], [7.99, 4.61, 13.55], [5.97, 5.78, 14.34], [6.01, 3.47, 15.24], [5.96, 5.78, 16.81], [5.99, 3.47, 17.69], [7.98, 4.61, 17.05], [3.99, 9.23, 7.01], [3.99, 6.92, 7.91], [5.98, 8.07, 8.63], [4.0, 6.92, 10.25], [6.0, 8.07, 11.1], [4.0, 9.23, 11.91], [5.99, 8.07, 13.55], [3.99, 9.23, 14.33], [3.99, 6.92, 15.17], [4.0, 9.23, 16.77], [3.99, 6.91, 17.57], [5.95, 8.1, 18.1], [1.82, 8.09, 31.34], [4.82, 6.36, 31.28], [1.82, 4.63, 31.27], [4.82, 8.08, 29.06], [0.33, 5.49, 29.06], [3.32, 5.49, 29.06], [1.82, 8.08, 26.84], [4.82, 6.35, 26.84], [1.82, 4.62, 26.84], [4.77, 8.06, 24.62], [0.35, 5.56, 24.61], [3.31, 5.54, 24.61], [1.85, 8.08, 21.51], [4.72, 6.41, 22.34], [1.83, 4.75, 22.41], [5.27, 8.2, 20.16], [0.19, 5.05, 20.14], [3.44, 5.09, 20.15], [-4.17, 8.09, 31.34], [-1.17, 6.36, 31.28], [7.82, 4.63, 31.27], [-1.18, 8.08, 29.06], [6.32, 5.49, 29.06], [-2.67, 5.49, 29.06], [-4.17, 8.08, 26.84], [-1.17, 6.35, 26.84], [7.82, 4.62, 26.84], [-1.12, 8.07, 24.61], [6.27, 5.51, 24.61], [-2.63, 5.52, 24.6], [-4.16, 8.07, 22.47], [-1.04, 6.42, 22.33], [7.8, 4.63, 22.49], [-1.56, 8.17, 20.12], [6.36, 5.5, 20.26], [-2.67, 5.45, 20.29], [4.82, 2.9, 31.34], [7.82, 1.17, 31.28], [-1.17, 9.82, 31.27], [7.81, 2.89, 29.06], [3.32, 0.3, 29.06], [6.32, 0.3, 29.06], [4.82, 2.89, 26.84], [7.82, 1.16, 26.84], [-1.17, 9.81, 26.84], [7.81, 2.85, 24.61], [3.41, 0.25, 24.67], [6.35, 0.26, 24.61], [4.83, 2.89, 22.44], [7.82, 1.03, 22.34], [-1.06, 9.75, 22.39], [7.88, 2.93, 20.29], [3.18, 0.34, 20.41], [6.06, 0.58, 20.12], [-1.17, 2.9, 31.34], [1.82, 1.17, 31.28], [4.82, 9.82, 31.27], [1.82, 2.89, 29.06], [9.32, 0.3, 29.06], [0.32, 0.3, 29.06], [-1.17, 2.89, 26.84], [1.82, 1.16, 26.84], [4.82, 9.81, 26.84], [1.83, 2.98, 24.67], [9.26, 0.25, 24.62], [0.25, 0.26, 24.67], [-1.18, 2.91, 22.52], [1.87, 1.16, 22.69], [4.69, 9.73, 22.43], [1.79, 2.76, 20.47], [9.64, 0.67, 20.17], [0.41, 0.39, 20.53]], "largest_force_eV_per_A": 0.058}, "notes_on_the_results": {"warnings": ["The joined cell has rearranged, moving an atom of H in LaH₂ by 1.6 Å, and another search could end elsewhere."]}, "run_times": ["structure search with the learned potential PET-MAD and D3 (180 atoms): 206 s on 16 vCPUs (Intel Xeon).", "r²SCAN+rVV10 relaxation of a slab in our DFT code, 5 runs (72 to 180 atoms): 34 to 433 s each on 16 vCPUs (AMD EPYC).", "r²SCAN+rVV10 single point of a slab in our DFT code, 2 runs (180 atoms): 215 to 545 s each on 60 vCPUs (Intel Xeon).", "r²SCAN+rVV10 single point of a slab in our DFT code, 3 runs (72 to 108 atoms): 32 to 216 s each on 16 vCPUs (AMD EPYC, Intel Xeon)."]}